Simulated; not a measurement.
{"formula": "SrIn2Se4", "space_group": "Cccm", "property": "lattice thermal conductivity", "of": {"temperature_K": 300}, "method": {"name": "the phonons' Boltzmann equation with three-phonon, four-phonon and isotope scattering, and wave-like tunnelling between branches, on forces from r²SCAN+rVV10", "program": "The DFT code, phono3py 4.13 and FourPhonon 1.3, with our own scripts for the force constants", "known_error": "In our test of r²SCAN near 300 K on 44 crystals that are bonded in three dimensions, it lay typically 13% above single crystals' measured values and 50% above polycrystals', and one in ten was off by a factor of 2."}, "notes": ["The crystal is taken as perfectly ordered, and any mixing of its elements on one kind of site, as in a solid solution, would usually lower the conductivity, and greatly if their masses differ widely.", "The conductivity is a mean over directions, for the perfect lattice as it is at 0 K, whether or not that survives to this temperature.", "The force constants were fitted to the forces in 100 randomly displaced supercells, with Born charges found by perturbation theory with r²SCAN.", "The strongest bonds set the cubic forces' share, which says little of a loosely held atom.", "The carriers' medians are weighted by the heat that each mode carries, and that of the free path needn't be the product of the other two. These medians follow whichever modes still carry the heat, so more scattering can raise them.", "Branches are counted from the lowest at each wavevector.", "The phonons' mesh has 630 wavevectors, and a listed mode's share of the heat is that of all its equivalent wavevectors together. The modes nearest Γ also stand for the longer waves that the mesh misses, so their shares, and those of the lowest frequencies, depend on the mesh.", "Tunnelling between branches is in the conductivity, and is left out of the shares of the heat and of the medians.", "An element's sites are numbered in the order in which the structure lists them.", "Wavevectors q are in the reciprocal axes of the conventional cell.", "The remaining notes are on the crystal's structure and ground state.", "The gap in r²SCAN+rVV10 is typically 20 to 30% too narrow, by our tests."], "caution": "The crystal's structure or ground state is in some doubt; see the notes after the results.", "values": {"conductivity_W_per_m_K": 1.8, "conductivity_by_axis_W_per_m_K": {"a": 2.6, "b": 1.4, "c": 1.4}, "isotopically_pure_conductivity_W_per_m_K": 1.8, "conductivity_in_100_nm_grains_W_per_m_K": 1.3, "conductivity_by_axis_within_one_100_nm_grain_W_per_m_K": {"a": 1.9, "b": 1.0, "c": 1.0}, "frequency_below_which_heat_is_carried_in_100_nm_grains_cm-1": {"50%": 41, "90%": 102}, "percent_of_heat_by_the_lowest_three_branches_in_100_nm_grains": 52, "lattice_thermal_diffusivity_mm2_per_s": 1.3, "isochoric_heat_capacity_MJ_per_m3_K": 1.37, "heat_carriers": {"median_free_path_nm": 26, "median_speed_km_per_s": 1.7, "median_lifetime_ps": 14, "percent_of_heat_capacity_that_carries_half_the_heat": 1.3}, "frequency_below_which_heat_is_carried_cm-1": {"50%": 33, "90%": 90}, "percent_of_heat_by_frequency_cm-1": {"0 to 20": 20, "20 to 40": 40, "40 to 60": 16, "60 to 80": 12, "80 to 100": 4, "100 to 120": 3, "over 120": 5}, "percent_of_heat_by_branch": {"1": 17, "2": 23, "3": 22, "4": 5, "5": 6, "6": 1, "7 to 42": 26}, "modes_that_carry_the_most_heat": [{"branch": 3, "at": "q = (1/9, 0, 0)", "equivalent_wavevectors": 2, "frequency_cm-1": 23, "speed_km_per_s": 4.1, "lifetime_ps": 71, "percent_of_heat": 4.5}, {"branch": 3, "at": "q = (1/9, 1/7, 0)", "equivalent_wavevectors": 4, "frequency_cm-1": 26, "speed_km_per_s": 3.7, "lifetime_ps": 28, "percent_of_heat": 2.3}, {"branch": 3, "at": "q = (1/9, 0, 1/5)", "equivalent_wavevectors": 4, "frequency_cm-1": 28, "speed_km_per_s": 3.3, "lifetime_ps": 31, "percent_of_heat": 2.2}, {"branch": 2, "at": "q = (1/9, 1/7, 1/5)", "equivalent_wavevectors": 8, "frequency_cm-1": 20, "speed_km_per_s": 2.1, "lifetime_ps": 44, "percent_of_heat": 2.1}, {"branch": 3, "at": "q = (1/9, 1/7, 1/5)", "equivalent_wavevectors": 8, "frequency_cm-1": 30, "speed_km_per_s": 3.1, "lifetime_ps": 20, "percent_of_heat": 2.1}, {"branch": 3, "at": "q = (0, 0, 1/5)", "equivalent_wavevectors": 2, "frequency_cm-1": 20, "speed_km_per_s": 3.2, "lifetime_ps": 48, "percent_of_heat": 2.0}, {"branch": 2, "at": "q = (1/9, 0, 1/5)", "equivalent_wavevectors": 4, "frequency_cm-1": 18, "speed_km_per_s": 2.1, "lifetime_ps": 60, "percent_of_heat": 1.8}, {"branch": 3, "at": "q = (0, 1/7, 0)", "equivalent_wavevectors": 2, "frequency_cm-1": 14, "speed_km_per_s": 3.1, "lifetime_ps": 67, "percent_of_heat": 1.7}], "heat_capacity_weighted_anharmonic_linewidth_percent_of_frequency": 1.9, "cubic_forces_at_classical_thermal_displacements_percent_of_harmonic": 19, "four_phonon_percent_of_heat_carrying_phonons_scattering": 8, "tunnelling_percent_of_conductivity": 6}, "structure": {"cell": {"a": 6.765, "b": 10.898, "c": 11.023}, "sites": [["Sr", "4a", 0, 0, 0.25], ["In", "8l", 0.003, 0.2725, 0], ["Se", "8k", 0.25, 0.25, 0.1805], ["Se", "8l", 0.2209, 0.9293, 0]], "relaxed_in": "r²SCAN+rVV10", "starting_structure": "a calculated one from the Alexandria database"}, "ground_state": {"method": "r²SCAN+rVV10", "program": "dft", "energy_above_hull_meV_per_atom": 9, "magnetic_order": "none"}, "notes_on_the_results": {"notes": ["The conductivity would be 9% higher without four-phonon scattering, and 1% lower in the relaxation-time approximation.", "Our own correction for the longest sound waves, which phono3py's mesh samples poorly, gives 11% of the conductivity.", "The grains' walls are taken to scatter every phonon. The conductivity in grains includes 0.12 W/(m K) of tunnelling, which was calculated again with the walls' scattering added to the modes' widths. The values by axis within one grain include tunnelling.", "Tunnelling isn't calculated again for the mean values without four-phonon scattering and with one isotope of each element, but is held at 0.12 W/(m K).", "By the fitted force constants, the lowest optical mode at Γ is 42 cm⁻¹, moving the atoms mostly along b, with 53% of its kinetic energy on Se (34% on Se2 and 19% on Se1) and 47% on In; and the lowest mode of the waves that double the cell, at q = (0, 0, 1/2), is 25 cm⁻¹, moving the atoms mostly along b, with 50% of its kinetic energy on Se (26% on Se2 and 24% on Se1), 39% on In and 11% on Sr. Under 40 cm⁻¹ the fit can be off by tens of cm⁻¹, and can hide a weak instability. A mode can be low because its atoms are heavy, so these shares needn't show which atom is held most loosely.", "A separate calculation of its harmonic spectrum, by frozen waves, found no imaginary mode at its own wavevectors.", "The remaining notes are on the crystal's structure and ground state.", "The crystal lies 9 meV per atom above another structure of this formula, one from the Materials Project in space group Fddd."]}, "run_times": {"this_property": ["Drawing of randomly displaced supercells: 2 s on 4 vCPUs (AMD EPYC).", "r²SCAN+rVV10 single point, 104 runs: from 6 s (42 atoms, 6 k-points) to 36 s (70 atoms, 2×2×2 k-mesh) on 16 vCPUs (AMD EPYC), summing to 34 min.", "r²SCAN DFPT permittivity and Born charges with their ground state (14 atoms, 48 k-points, further k-points of its own for the field's response): 27 s on 16 vCPUs (AMD EPYC).", "phono3py and FourPhonon, phonon Boltzmann transport with three-phonon scattering and randomly sampled four-phonon processes, after a fit of force constants to given forces (14 atoms, 630 three-phonon q-points): 4.9 min on 16 vCPUs (AMD EPYC).", "Together these used 11 vCPU-hours."]}}